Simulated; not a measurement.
{"formula": "C18H15Cl3PSb", "space_group": "P-1", "property": "effective masses", "method": {"name": "r²SCAN+rVV10 without spin–orbit coupling or phonons, as the bare bands' conductivity masses, averaged over each edge's carriers at 300 K", "program": "The DFT code and BoltzTraP2 26.3.1"}, "notes": ["A carrier's mass is the harmonic mean over directions.", "The distance to the next band is the least at one k-point, among the states within 0.1 eV of the edge.", "A density-of-states mass gives the effective density of states at 300 K, and can lie under the conductivity mass where a band isn't parabolic.", "Spin–orbit coupling on its heavy atoms can change the masses markedly.", "Coordinates of k are in the reciprocal axes of the conventional cell.", "The remaining notes are on the crystal's structure and ground state.", "In a crystal of molecules, the gap in r²SCAN+rVV10 was typically 35 to 45% narrower than by G₀W₀ in our tests."], "caution": "Some of these results are doubtful; see the notes after them.", "values": {"electron_mass_mₑ": 4.5, "electron_masses_by_direction_mₑ": {"at 22° from the normal to the ac plane": 3.1, "at 23° from the normal to the bc plane": 5.2, "at 19° from [11−1]": 6.4}, "electron_density_of_states_mass_mₑ": 3.8, "effective_density_of_conduction_states_at_300_K_per_cm3": 1.8e+20, "conduction_bottom_at": "zone-boundary point k = (0, 0, 0.5)", "distance_to_the_next_conduction_band_eV": 0.06, "hole_mass_mₑ": 4.1, "hole_masses_by_direction_mₑ": {"at 14° from [1−11]": 2.9, "at 16° from [111]": 3.3, "at 8° from [10−1]": 11}, "hole_density_of_states_mass_mₑ": 4.7, "effective_density_of_valence_states_at_300_K_per_cm3": 2.6e+20, "valence_top_at": "near k = (0.2, 0.12, −0.19)", "distance_to_the_next_valence_band_eV": 0.06}, "structure": {"cell": {"a": 10.47, "b": 10.482, "c": 10.518, "alpha": 92.91, "beta": 115.64, "gamma": 114.56}, "sites": [["C", "2i", 0.0449, 0.1544, 0.1134], ["C", "2i", 0.0949, 0.2076, 0.6358], ["C", "2i", 0.1112, 0.2084, 0.0255], ["C", "2i", 0.146, 0.1684, 0.2591], ["C", "2i", 0.1616, 0.3565, 0.6497], ["C", "2i", 0.1696, 0.5526, 0.2607], ["C", "2i", 0.1897, 0.1398, 0.6597], ["C", "2i", 0.196, 0.6904, 0.2441], ["C", "2i", 0.2282, 0.5329, 0.4], ["C", "2i", 0.2776, 0.2757, 0.0828], ["C", "2i", 0.2795, 0.809, 0.3671], ["C", "2i", 0.3129, 0.2355, 0.3175], ["C", "2i", 0.314, 0.6521, 0.5238], ["C", "2i", 0.3244, 0.4382, 0.6871], ["C", "2i", 0.3381, 0.7905, 0.5071], ["C", "2i", 0.3511, 0.2205, 0.6961], ["C", "2i", 0.3794, 0.2898, 0.2294], ["C", "2i", 0.4189, 0.3699, 0.7101], ["Sb", "2i", 0.4093, 0.7818, 0.9279], ["P", "2i", 0.4068, 0.6316, 0.7052], ["H", "2i", 0.0311, 0.8549, 0.3934], ["H", "2i", 0.0333, 0.1978, 0.9118], ["H", "2i", 0.0852, 0.8983, 0.9321], ["H", "2i", 0.0952, 0.128, 0.3286], ["H", "2i", 0.0873, 0.4088, 0.6318], ["H", "2i", 0.1036, 0.4599, 0.1651], ["H", "2i", 0.1385, 0.0238, 0.6504], ["H", "2i", 0.1528, 0.7056, 0.1352], ["H", "2i", 0.2079, 0.4253, 0.4119], ["H", "2i", 0.3003, 0.9166, 0.3536], ["H", "2i", 0.3276, 0.3191, 0.0134], ["H", "2i", 0.3909, 0.2459, 0.4311], ["H", "2i", 0.4039, 0.883, 0.603], ["H", "2i", 0.4246, 0.1676, 0.7135], ["H", "2i", 0.4552, 0.5678, 0.2608], ["Cl", "2i", 0.1829, 0.7915, 0.7407], ["Cl", "2i", 0.2323, 0.5548, 0.9523], ["Cl", "2i", 0.3953, 0.9666, 0.1217]], "relaxed_in": "r²SCAN+rVV10", "starting_structure": "a measured one from the Crystallography Open Database"}, "ground_state": {"method": "r²SCAN+rVV10", "program": "dft", "energy_above_hull_meV_per_atom": 150, "magnetic_order": "none"}, "notes_on_the_results": {"notes": ["HSE06 puts the valence top at zone-boundary point k = (0.5, 0, −0.5), so the holes' masses may differ from these."], "on_the_method": {"known_error": "We have no test on crystals of molecules or on bands as narrow as its electrons' and holes', whose masses depend strongly on the functional, and whose real carriers often hop as small polarons."}}, "run_times": {"this_property": ["r²SCAN+rVV10 single point with band energies, 6 runs (76 atoms, 12 k-points): from 13 s (bands at 1 k-point) to 95 s (bands at 264 k-points) on 16 vCPUs, summing to 5.8 min.", "BoltzTraP2, band interpolation and Boltzmann transport (76 atoms, 7 bands, 534 irreducible k-points): 4 s on 4 vCPUs (AMD EPYC).", "Together these used 93 vCPU-minutes."]}}